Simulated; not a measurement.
{"formula": "VB2", "space_group": "P6/mmm", "property": "orbital make-up of the electronic states", "method": {"name": "r²SCAN, with Löwdin's projections of the states", "program": "our DFT code", "known_error": "In our tests on 61 crystals, our DFT code and VASP agreed within 0.05 eV on a centre and 1 point on a share nine times in ten, but another choice of orbitals often changes a share by 10 to 60% of itself, and typically moves a centre by 0.1 eV, or by 0.3 for an early metal's d and 0.7 for a metal's p."}, "notes": ["Our DFT code projects the states on free atoms' orbitals, made orthogonal by Löwdin's method, and our own script averages over energy, so counts and shares are approximate.", "A shell's centre is the mean energy of the middle 80% of its filled states, over all its element's atoms, and its marks are the means around their 10% and 90% points. Its count includes its share of the bonds, so a formally empty shell has one too.", "Energies are from the Fermi level, and states are counted down to −17 eV. A shell may have gaps between its marks, so its centre is a mean and needn't be a level. Weight in a distant band can pull a mark far out, and the centre too.", "Densities of states are of both spins, and are converged to about 5%, except beside narrow peaks and in dips. Those at the Fermi level are averaged over about 0.1 eV, so beside a steep edge they take in its tail.", "The rest of the states lies in shells that aren't named, such as most elements' outer s, or in no orbital, as between the atoms. Most metals' empty p shells aren't projected on, so their neighbours' counts and shares take in part of that weight."], "values": {"filled_shells": {"V 3d": {"electrons_per_atom": 3.9, "centre_eV": -3.42, "lower_mark_eV": -8.2, "upper_mark_eV": -0.4}, "B 2p": {"electrons_per_atom": 2.6, "centre_eV": -6.34, "lower_mark_eV": -11.2, "upper_mark_eV": -3.4}}, "states_at_the_fermi_level_per_eV_per_atom": 0.39, "mean_states_per_eV_per_atom_in_ranges_from_the_fermi_level": {"−1.5 to 0 eV": 0.23, "−0.3 to 0 eV": 0.37, "0 to 0.3 eV": 0.38, "0 to 1.5 eV": 0.74}, "shares_at_the_fermi_level_percent": {"V 3d": 89, "B 2p": 10, "the rest": 1}, "states_at_the_fermi_level_per_eV_per_atom_of_its_element": {"V 3d": 1.05, "B 2p": 0.057}}, "structure": {"cell": {"a": 2.986, "c": 3.013}, "sites": [["V", "1a", 0, 0, 0], ["B", "2d", "1/3", "2/3", 0.5]], "relaxed_in": "r²SCAN", "starting_structure": "a measured one from the Crystallography Open Database"}, "ground_state": {"method": "r²SCAN", "program": "our DFT code", "energy_above_hull_meV_per_atom": 0, "magnetic_order": "none"}, "notes_on_the_results": {"notes": ["Within 1.5 eV of the Fermi level the density of states, per eV and atom and averaged over about 0.1 eV, is highest (1.30) at +1.30 eV. Within 1.5 eV of the Fermi level it is lowest (0.077) at −1.30 eV."]}, "run_times": {"this_property": ["Our DFT code, r²SCAN single point with density of states (3 atoms, 2,352 k-points, 13,750-point k-mesh for the density of states): 5 s on 4 vCPUs (AMD EPYC)."]}}